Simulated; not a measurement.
{"formula": "C9H11ClN4", "space_group": "P-1", "property": "orbital make-up of the electronic states", "method": {"name": "r²SCAN+rVV10, with Löwdin's projections of the states", "program": "our DFT code", "known_error": "In our tests on 61 crystals, our DFT code and VASP agreed within 0.05 eV on a centre and 1 point on a share nine times in ten, but another choice of orbitals often changes a share by 10 to 60% of itself, and typically moves a centre by 0.1 eV, or by 0.3 for an early metal's d and 0.7 for a metal's p."}, "notes": ["Our DFT code projects the states on free atoms' orbitals, made orthogonal by Löwdin's method, and our own script averages over energy, so counts and shares are approximate.", "A shell's centre is the mean energy of the middle 80% of its filled states, over all its element's atoms, and its marks are the means around their 10% and 90% points. Its count includes its share of the bonds, so a formally empty shell has one too.", "Energies are from the valence-band top, and states are counted down to −12 eV. A shell may have gaps between its marks, so its centre is a mean and needn't be a level. Weight in a distant band can pull a mark far out, and the centre too.", "The shares of the highest filled and the lowest empty state are means over any states that are degenerate with them. Those within 0.3 eV can differ, since a flatter band nearby can outweigh that state.", "The rest of the states lies in shells that aren't named, such as most elements' outer s, or in no orbital, as between the atoms.", "The remaining notes are on the crystal's structure and ground state.", "In a crystal of molecules, the gap in r²SCAN+rVV10 was typically 35 to 45% narrower than by G₀W₀ in our tests."], "caution": "Some of these results are doubtful; see the notes after them.", "structure": {"cell": {"a": 6.87, "b": 7.187, "c": 10.362, "alpha": 96.48, "beta": 106.86, "gamma": 93.19}, "sites": [["C", "2i", -0.0025, 0.2708, 0.1816], ["C", "2i", 0.1071, 0.5586, 0.7834], ["C", "2i", 0.3067, 0.8192, 0.2815], ["C", "2i", 0.3097, 0.3771, 0.1235], ["C", "2i", 0.335, 0.2873, 0.3469], ["C", "2i", 0.3479, 0.7171, 0.5057], ["C", "2i", 0.3534, 0.2005, 0.5532], ["C", "2i", 0.3679, 0.2153, 0.0385], ["C", "2i", 0.4316, 0.7801, 0.4073], ["H", "2i", 0.0386, 0.8466, 0.7689], ["H", "2i", 0.05, 0.7747, 0.928], ["H", "2i", 0.0712, 0.5234, 0.6732], ["H", "2i", 0.0595, 0.4364, 0.8242], ["H", "2i", 0.1966, 0.4552, 0.0595], ["H", "2i", 0.1828, 0.6971, 0.4836], ["H", "2i", 0.2337, 0.1192, 0.9826], ["H", "2i", 0.272, 0.5881, 0.8244], ["H", "2i", 0.4356, 0.269, 0.9652], ["H", "2i", 0.4422, 0.4759, 0.1771], ["H", "2i", 0.4785, 0.1362, 0.1035], ["N", "2i", 0.1983, 0.8498, 0.1788], ["N", "2i", 0.2192, 0.3125, 0.2237], ["N", "2i", 0.2381, 0.2332, 0.436], ["N", "2i", 0.4591, 0.6828, 0.6252], ["Cl", "2i", 0.231, 0.1274, 0.6656]], "relaxed_in": "r²SCAN+rVV10", "starting_structure": "a measured one from the Crystallography Open Database"}, "values": {"filled_shells": {"C 2p": {"electrons_per_atom": 2.7, "centre_eV": -5.15, "lower_mark_eV": -9.4, "upper_mark_eV": -2.4}, "H 1s": {"electrons_per_atom": 0.7, "centre_eV": -4.97, "lower_mark_eV": -10.0, "upper_mark_eV": -2.7}, "N 2p": {"electrons_per_atom": 3.5, "centre_eV": -3.82, "lower_mark_eV": -9.0, "upper_mark_eV": -0.5}, "Cl 3p": {"electrons_per_atom": 5.0, "centre_eV": -3.47, "lower_mark_eV": -6.9, "upper_mark_eV": -1.9}}, "shares_within_0.3_eV_of_the_valence_band_top_percent": {"N 2p": 65, "C 2p": 28, "H 1s": 4, "the rest": 2}, "shares_within_0.3_eV_of_the_conduction_band_bottom_percent": {"C 2p": 55, "N 2p": 35, "Cl 3p": 4, "H 1s": 1, "the rest": 6}, "shares_of_the_highest_filled_state_percent": {"N 2p": 68, "C 2p": 25, "H 1s": 4, "Cl 3p": 1, "the rest": 2}, "shares_of_the_lowest_empty_state_percent": {"C 2p": 53, "N 2p": 37, "Cl 3p": 5, "the rest": 5}}, "ground_state": {"method": "r²SCAN+rVV10", "program": "our DFT code", "energy_above_hull_meV_per_atom": 252, "magnetic_order": "none"}, "notes_on_the_results": {"notes": ["What a shell has below the lowest energy that is counted, as in the 2s bands of N, O and F, is left out, so its count can be short. That limit may run through a band here, so the marks and centres of H 1s may depend on it.", "The remaining notes are on the crystal's structure and ground state.", "Its volume ends 5% smaller than in the measured structure from which it began. The calculation leaves out thermal and zero-point expansion."]}, "run_times": {"this_property": ["Our DFT code, r²SCAN+rVV10 single point with density of states (50 atoms, 48 k-points, 432-point k-mesh for the density of states): 1.8 min on 16 vCPUs (AMD EPYC)."]}}